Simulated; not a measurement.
{"formula": "C6H16BrN", "space_group": "P2_1", "property": "spin–orbit splittings at the band edges", "method": {"name": "r²SCAN with spin–orbit coupling", "program": "dft", "known_error": "In our tests on 11 semiconductors with no atom heavier than tellurium, r²SCAN's split-off energies were typically 5% under the measured ones (in Carrier and Wei, arXiv:cond-mat/0403409), while its gaps are usually too narrow, and its spin splittings have had only one test against measurement (Sakano et al., arXiv:1205.3005)."}, "notes": ["The bands, and so the gap, were made self-consistent with spin–orbit coupling, with no atom moved.", "Coordinates of k are in the reciprocal axes of the conventional cell.", "The remaining notes are on the crystal's structure and ground state.", "In a crystal of molecules, the gap in r²SCAN+rVV10 was typically 35 to 45% narrower than by G₀W₀ in our tests."], "structure": {"cell": {"a": 7.638, "b": 7.928, "c": 7.741, "beta": 116.28}, "sites": [["C", "2a", 0.0908, 0, 0.3418], ["C", "2a", 0.1093, 0.4412, 0.8043], ["C", "2a", 0.2607, 0.4559, 0.7284], ["C", "2a", 0.364, 0.5191, 0.147], ["C", "2a", 0.3845, 0.639, 0.3077], ["C", "2a", 0.3878, 0.3366, 0.2114], ["H", "2a", 0.0825, 0.1289, 0.388], ["H", "2a", 0.0615, 0.527, 0.0326], ["H", "2a", 0.1013, 0.3111, 0.8471], ["H", "2a", 0.1422, 0.9196, 0.4691], ["H", "2a", 0.1564, 0.6739, 0.9422], ["H", "2a", 0.1954, 0.9963, 0.2811], ["H", "2a", 0.2095, 0.3859, 0.5934], ["H", "2a", 0.2785, 0.5878, 0.6982], ["H", "2a", 0.2769, 0.6096, 0.3607], ["H", "2a", 0.2751, 0.3023, 0.2559], ["H", "2a", 0.3806, 0.2488, 0.1], ["H", "2a", 0.3652, 0.7698, 0.2587], ["H", "2a", 0.4029, 0.4062, 0.8288], ["H", "2a", 0.4709, 0.5509, 0.0942], ["H", "2a", 0.4698, 0.8223, 0.6652], ["H", "2a", 0.4699, 0.1259, 0.5734], ["N", "2a", 0.1658, 0.5473, 0.9822], ["Br", "2a", 0.1554, 0.9467, 0.8577]], "relaxed_in": "r²SCAN+rVV10", "starting_structure": "a measured one from the Crystallography Open Database"}, "values": {"r²SCAN_gap_without_the_coupling_eV": 5.75, "r²SCAN_gap_with_the_coupling_eV": 5.63, "valence_top_at": "near k = (0.33, 0.5, −0.08)", "conduction_bottom_at": "Γ", "valence_spin_splitting_meV": 0, "conduction_spin_splitting_meV": 0, "conduction_spin_splitting_coefficient_α_eV_Å": "under 0.05"}, "ground_state": {"method": "r²SCAN+rVV10", "program": "dft", "energy_above_hull_meV_per_atom": 50, "magnetic_order": "none"}, "notes_on_the_results": {"notes": ["Without the coupling, neither edge is a threefold level that lies clear of the other bands, so no split-off energy is given.", "Spins at the valence edge: the band's two branches lie within 1 meV of each other. The edge lies 0.198 Å⁻¹ from the zone-boundary point k = (0.5, 0.5, 0), where time reversal makes them meet, and 14 meV higher than the band there. That is more than the splitting, so the edge has been moved by something else, and no linear coefficient describes it.", "Spins at the conduction edge: the band's two branches lie within 1 meV of each other. Near Γ they have no splitting that is linear in k, or one with a coefficient under 0.05 eV Å. The fit gives about 0.005, which is too small to be resolved here.", "The remaining notes are on the crystal's structure and ground state.", "Its volume ends 6% smaller than in the measured structure from which it began. The calculation leaves out thermal and zero-point expansion."]}, "run_times": {"this_property": ["r²SCAN single point, 2 runs (48 atoms): 7 s (3×3×3 k-mesh) and 13 s (90 k-points) on 16 vCPUs (AMD EPYC).", "r²SCAN single point with band energies, 3 runs (48 atoms, 3×3×3 k-mesh): from 11 s (bands at 15 k-points) to 15 s (bands at 47 k-points) on 16 vCPUs (AMD EPYC), summing to 38 s.", "r²SCAN+SOC single point with band energies (48 atoms, 3×3×3 k-mesh, with a search for the band edges over many further k-points): 92 s on 16 vCPUs (AMD EPYC).", "Together these used 40 vCPU-minutes."]}}